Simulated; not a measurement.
{"formula": "La2Mn2Cu15", "space_group": "R-3m", "property": "Bader charges", "method": {"name": "r²SCAN, with Bader's analysis of the density", "program": "our DFT code", "known_error": "In our tests on over 100 crystals, our DFT code's and VASP's mean charges of an element differed by 0.01 e in the median, and by about 0.3 e at most, in perchlorates, where our DFT code's match a calculation with all the electrons."}, "notes": ["Sites are numbered by element in the order of the structure's list, and are given only where an element's atoms differ by 0.05 e or more.", "A Bader charge is not an oxidation state: in a salt it's usually smaller, and in an alloy it also counts how the atoms share the space.", "Our own script averages the atoms' charges, and gives any maximum of the density on a bond between two like atoms of a non-metal or metalloid to those atoms.", "Electrons between the atoms, as in an electride, count as an atom's unless the density has a maximum there.", "The remaining notes are on the crystal's structure and ground state.", "r²SCAN can give a metal moments that are too large, or that the real one lacks, and can choose the wrong order."], "values": {"mean_charges_e": {"La": 1.48, "Mn": 0.53, "Cu": -0.27}, "charges_of_unlike_sites_e": {"Cu1": -0.28, "Cu2": -0.23, "Cu3": -0.3}, "mean_basin_volumes_Å3": {"La": 20.6, "Mn": 12.5, "Cu": 13.7}}, "structure": {"cell": {"a": 8.609, "c": 12.716}, "sites": [["La", "6c", 0, 0, 0.3469], ["Mn", "6c", 0, 0, 0.0963], ["Cu", "9d", 0.5, 0, 0.5], ["Cu", "18f", 0.2905, 0, 0], ["Cu", "18h", 0.1646, 0.8354, 0.1776]], "relaxed_in": "r²SCAN", "starting_structure": "a calculated one from the Alexandria database"}, "ground_state": {"method": "r²SCAN", "program": "our DFT code", "energy_above_hull_meV_per_atom": 22, "magnetic_order": "antiferromagnetic"}, "run_times": {"this_property": ["Our DFT code, r²SCAN single point with Bader charges (19 atoms, 400 k-points, spin-polarised): 3.8 min on 16 vCPUs (Intel Xeon)."]}}